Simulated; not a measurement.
{"material": "amorphous Dy₀.₆Al₀.₄O₁.₅ on monolayer WS₂", "family": "amorphous insulators on monolayer channels", "design": {"channel": "WS2", "host": "Dy", "guest": "Al", "share": 0.4, "nitrogen": 0}, "what": "one periodic stack of amorphous Dy₀.₆Al₀.₄O₁.₅ and monolayer WS₂, with two interfaces", "formula": "Al19Dy29W12H8O76S24", "method": "A stack is periodic, with one perfect trigonal prismatic sheet of 12 formula units between the two faces of a film of the insulator. The film was melted and quenched alone by the learned potential PET-MAD, with every mass set to 25 u, and four hydrogens on each face, which extra anions balance (two H₂O in an oxide). Restraints kept it within 21 Å, the anions apart, and each hydrogen on an anion near its face. That potential, with D3's dispersion, laid the sheet on the film and set the stack's height. Then r²SCAN+rVV10 relaxed its atoms for up to about eight steps at Γ, and r²SCAN at one other k-point lined up the sheet and the film's middle by the potentials at their atoms. The insulator's edges are medians over 6 cells of the glass alone, which PET-MAD quenched and r²SCAN relaxed. They are from PBE0 with 1/ε∞ of exact exchange, in one snapshot of PET-MAD's zero-point and 300 K vibrations. The sheet is cut from the 2H crystal, as r²SCAN+rVV10 relaxes that. Its edges are the free sheet's in HSE06, each moved as spin–orbit coupling moves r²SCAN's. The code is our DFT code, but for the crystal, the spin–orbit shifts and the glass's ε∞, which are VASP's.", "check_against_measurements": {"summary": "This method failed its check, against 20 barriers for holes by photoemission on MoS₂ and WS₂ of one or more layers. A change of insulator was 1.31 eV off (root mean square), where 0.5 was allowed and predicting no change gives 1.28. The values were 1.0 eV off, and the worst, one each of TiO₂ and ZnO, 2.5 eV. Three changes of channel on silica were 0.95 eV off, against 0.57. Six conduction edges by internal photoemission were from 0.4 eV too low to 1.4 eV too high. These figures are from before hydrogen was tethered to the anions in the melt. The channel's gap, which the barrier for electrons subtracts, is unchecked, as are the density, the permittivity and the bonds.", "properties": {}}, "known_limit": "Where our DFT code holds a lanthanide's 4f shell in the core, it uses pslibrary's PAW files with an added f projector. That projector was set by agreement with VASP, so a repeat in VASP isn't wholly independent.", "caveats": ["The barriers rest on the dipoles of the film's faces, which the potential and the assumed amount of hydrogen set, and the standard errors leave that out. The potential feels no long-range field, and nothing keeps a film unpolarised. So a stack's barriers are for the film's middle, between faces whose own can differ by 2 eV. An insulator that is grown on a sheet may meet it quite differently, and its screening of the sheet's gap isn't included.", "A stack has a gap if r²SCAN gives it over 0.3 eV at its one k-point. The others are averaged in, and the mean is unsound if they are the majority.", "The learned potential treated Dy as Y. DFT has Dy with its 4f shell in the core, so the edges leave out any 4f levels.", "By our own rule, a cell is partly crystallised if its cations' strongest Bragg peak is over half a perfect crystal's. Glassy ones have 0.15 to 0.4 of it, and some lie between.", "The hybrid's gaps of these glasses can miss those of real films by about 2 eV either way. Silica's is 9.9 eV against a measured 8.9 (Afanas'ev and Stesmans, 2000).", "The quick quench leaves defects in some films, such as molecules of water, or silicon with under four anions."], "this_stack": {"electron_barrier_ev": 2.957, "hole_barrier_ev": 1.2, "r2scan_gap_at_one_k_point_ev": 2.047}, "mean_of_all_stacks": {"electron_barrier_ev": 2.93, "hole_barrier_ev": 1.237, "percent_with_a_gap": 100.0}, "partly_crystallised": false, "strongest_bragg_peak_of_the_cations": 0.25, "closest_pair_across_without_hydrogen": {"atoms": "S–O", "angstrom": 3.03}, "hydrogens_on_no_anion": 0, "oxygens_with_two_or_more_hydrogens": 1, "quench_ps": 14.1, "structure_from_learned_potential": {"lattice_angstrom": [[10.97, 0.0, 0.0], [-5.485, 9.5, 0.0], [0.0, 0.0, 24.854]], "sites_fractional": [["W", 0.1585, 0.6614, 0.0557], ["S", 0.8254, 0.3289, 0.9933], ["S", 0.8235, 0.3266, 0.118], ["W", 0.3233, 0.9928, 0.0545], ["S", 0.9915, 0.6624, 0.9937], ["S", 0.9916, 0.661, 0.1188], ["W", 0.1578, 0.1605, 0.0558], ["S", 0.8243, 0.8271, 0.9929], ["S", 0.8236, 0.8283, 0.1186], ["W", 0.3244, 0.4941, 0.0554], ["S", 0.9919, 0.1618, 0.9929], ["S", 0.9908, 0.1613, 0.1185], ["W", 0.4906, 0.8278, 0.0542], ["S", 0.158, 0.4943, 0.9929], ["S", 0.1585, 0.4952, 0.1188], ["W", 0.4904, 0.3262, 0.0555], ["S", 0.1564, 0.9939, 0.9926], ["S", 0.1586, 0.9941, 0.1189], ["W", 0.6574, 0.662, 0.0558], ["S", 0.3247, 0.3269, 0.9927], ["S", 0.3251, 0.3282, 0.1183], ["W", 0.8243, 0.9944, 0.0552], ["S", 0.4912, 0.6598, 0.992], ["S", 0.4896, 0.662, 0.1176], ["W", 0.657, 0.16, 0.0547], ["S", 0.3231, 0.8266, 0.9914], ["S", 0.3251, 0.8279, 0.1178], ["W", 0.8254, 0.4948, 0.0562], ["S", 0.4915, 0.1614, 0.9919], ["S", 0.489, 0.1577, 0.1169], ["W", 0.9909, 0.8282, 0.0562], ["S", 0.6589, 0.4954, 0.9943], ["S", 0.6572, 0.4938, 0.1182], ["W", 0.992, 0.3282, 0.0558], ["S", 0.6589, 0.9948, 0.9911], ["S", 0.6565, 0.9938, 0.1174], ["O", 0.5883, 0.5913, 0.3357], ["O", 0.573, 0.0612, 0.7717], ["O", 0.8921, 0.4405, 0.7483], ["Al", 0.4129, 0.5926, 0.6212], ["O", 0.469, 0.041, 0.674], ["Al", 0.9833, 0.0967, 0.775], ["O", 0.1545, 0.1394, 0.7938], ["O", 0.6793, 0.3868, 0.4064], ["O", 0.0331, 0.4562, 0.3693], ["Al", 0.5924, 0.4461, 0.7388], ["O", 0.4156, 0.6968, 0.2829], ["O", 0.6404, 0.8275, 0.7848], ["O", 0.2743, 0.4516, 0.3487], ["O", 0.5969, 0.3304, 0.6882], ["O", 0.5212, 0.7032, 0.5134], ["O", 0.4243, 0.4274, 0.7532], ["Dy", 0.8563, 0.9622, 0.348], ["O", 0.6083, 0.2778, 0.2208], ["Dy", 0.1998, 0.1486, 0.5502], ["Dy", 0.3737, 0.968, 0.5132], ["Al", 0.7686, 0.3387, 0.2637], ["Dy", 0.8394, 0.0416, 0.484], ["Al", 0.7028, 0.1376, 0.5841], ["O", 0.9571, 0.8252, 0.3325], ["Dy", 0.0899, 0.3085, 0.403], ["O", 0.0087, 0.168, 0.7107], ["O", 0.3165, 0.2038, 0.6404], ["Dy", 0.1753, 0.6466, 0.6049], ["O", 0.235, 0.762, 0.3468], ["Dy", 0.0488, 0.8855, 0.42], ["Dy", 0.8541, 0.4856, 0.5357], ["Dy", 0.7045, 0.6767, 0.4865], ["O", 0.5474, 0.5521, 0.6251], ["O", 0.0575, 0.8894, 0.7067], ["O", 0.5683, 0.3057, 0.7845], ["Al", 0.485, 0.1403, 0.2678], ["O", 0.0595, 0.1754, 0.4849], ["O", 0.281, 0.8149, 0.4499], ["Dy", 0.5724, 0.9227, 0.6994], ["O", 0.9284, 0.6622, 0.4295], ["O", 0.9345, 0.3887, 0.4819], ["Dy", 0.6753, 0.0188, 0.8393], ["O", 0.4938, 0.5298, 0.4408], ["O", 0.461, 0.8348, 0.8599], ["Al", 0.58, 0.8348, 0.5619], ["O", 0.3826, 0.7676, 0.7502], ["O", 0.0749, 0.6642, 0.5305], ["O", 0.1133, 0.247, 0.6085], ["O", 0.8326, 0.8691, 0.4321], ["Dy", 0.4928, 0.312, 0.4613], ["O", 0.0981, 0.6725, 0.2476], ["Al", 0.7643, 0.8022, 0.7503], ["O", 0.756, 0.8747, 0.5624], ["Al", 0.2375, 0.6156, 0.7251], ["O", 0.6272, 0.6366, 0.2257], ["O", 0.5193, 0.9519, 0.3641], ["O", 0.0369, 0.9454, 0.5994], ["Dy", 0.1826, 0.5645, 0.3046], ["Al", 0.2639, 0.1542, 0.3457], ["O", 0.9705, 0.5093, 0.8875], ["O", 0.1198, 0.8199, 0.8036], ["O", 0.2149, 0.4838, 0.4643], ["O", 0.6712, 0.8796, 0.2945], ["O", 0.4805, 0.0947, 0.4389], ["O", 0.836, 0.5076, 0.2839], ["O", 0.3836, 0.2976, 0.3824], ["Al", 0.5995, 0.2623, 0.8511], ["O", 0.2333, 0.8683, 0.5873], ["Dy", 0.9665, 0.6685, 0.734], ["Dy", 0.3473, 0.9204, 0.815], ["O", 0.3446, 0.456, 0.8673], ["O", 0.2862, 0.5327, 0.6741], ["Al", 0.5742, 0.6898, 0.2818], ["O", 0.9128, 0.3169, 0.2484], ["Dy", 0.8241, 0.3665, 0.6653], ["Al", 0.5065, 0.1592, 0.7305], ["Dy", 0.5217, 0.3417, 0.5971], ["Dy", 0.2474, 0.9829, 0.6596], ["O", 0.4239, 0.9601, 0.2609], ["Dy", 0.4273, 0.6526, 0.8151], ["Dy", 0.0961, 0.599, 0.4402], ["O", 0.8714, 0.7081, 0.5451], ["O", 0.923, 0.9154, 0.7836], ["Dy", 0.7832, 0.7185, 0.6244], ["Dy", 0.7904, 0.5773, 0.3549], ["O", 0.9861, 0.442, 0.6019], ["Al", 0.1194, 0.964, 0.7712], ["O", 0.4124, 0.1705, 0.538], ["Dy", 0.2277, 0.3068, 0.6882], ["O", 0.8585, 0.5827, 0.652], ["Dy", 0.0744, 0.3563, 0.539], ["O", 0.6428, 0.2064, 0.307], ["O", 0.4252, 0.1205, 0.8599], ["O", 0.3247, 0.1347, 0.2817], ["O", 0.2923, 0.5508, 0.567], ["Dy", 0.6763, 0.1888, 0.3914], ["Al", 0.4341, 0.478, 0.3736], ["O", 0.7434, 0.2436, 0.8616], ["O", 0.1847, 0.5104, 0.7832], ["Al", 0.0601, 0.8234, 0.5515], ["Dy", 0.3634, 0.2827, 0.8254], ["Dy", 0.1751, 0.8714, 0.2897], ["Dy", 0.9146, 0.0611, 0.6308], ["O", 0.8417, 0.1245, 0.4018], ["O", 0.7609, 0.8636, 0.6844], ["O", 0.5829, 0.4057, 0.8752], ["O", 0.089, 0.1206, 0.3571], ["O", 0.3509, 0.3663, 0.5242], ["O", 0.1445, 0.9522, 0.4999], ["O", 0.251, 0.9957, 0.3722], ["Dy", 0.9616, 0.3753, 0.8147], ["Al", 0.375, 0.5288, 0.4978], ["O", 0.8601, 0.1597, 0.5572], ["Al", 0.3589, 0.9186, 0.3931], ["O", 0.1457, 0.6811, 0.6901], ["O", 0.742, 0.115, 0.652], ["O", 0.5795, 0.991, 0.5449], ["O", 0.3191, 0.0639, 0.7516], ["O", 0.487, 0.7785, 0.6235], ["O", 0.6956, 0.292, 0.5866], ["O", 0.8982, 0.1537, 0.8161], ["O", 0.6445, 0.4662, 0.5207], ["Al", 0.5028, 0.8799, 0.2996], ["O", 0.7301, 0.6252, 0.7453], ["H", 0.5927, 0.3418, 0.1993], ["H", 0.6602, 0.6988, 0.1953], ["H", 0.9946, 0.6119, 0.2521], ["H", 0.9098, 0.2528, 0.2216], ["H", 0.0224, 0.5993, 0.9055], ["H", 0.3534, 0.4589, 0.9059], ["H", 0.5959, 0.4361, 0.9121], ["H", 0.8977, 0.4467, 0.9126]]}, "structure_after_r2scan": {"lattice_angstrom": [[10.97, 0.0, 0.0], [-5.485, 9.5, 0.0], [0.0, 0.0, 24.854]], "sites_fractional": [["W", 0.1162, 0.6806, 0.0512], ["S", 0.7831, 0.3484, 0.9883], ["S", 0.7832, 0.3473, 0.1141], ["W", 0.282, 0.0131, 0.0506], ["S", 0.9492, 0.6808, 0.9882], ["S", 0.9499, 0.681, 0.1146], ["W", 0.1149, 0.1796, 0.0517], ["S", 0.7813, 0.8466, 0.9883], ["S", 0.7835, 0.8489, 0.1145], ["W", 0.2829, 0.5145, 0.0523], ["S", 0.9495, 0.1809, 0.9879], ["S", 0.9485, 0.1806, 0.1145], ["W", 0.4491, 0.8473, 0.0509], ["S", 0.1175, 0.5141, 0.9884], ["S", 0.1153, 0.5142, 0.115], ["W", 0.4486, 0.3461, 0.0523], ["S", 0.1151, 0.0139, 0.9878], ["S", 0.116, 0.0129, 0.1144], ["W", 0.6152, 0.6812, 0.0524], ["S", 0.2823, 0.3469, 0.9896], ["S", 0.2816, 0.3464, 0.1153], ["W", 0.7823, 0.0145, 0.0511], ["S", 0.4492, 0.6798, 0.9886], ["S", 0.449, 0.6822, 0.1153], ["W", 0.6158, 0.1809, 0.051], ["S", 0.2824, 0.8466, 0.9873], ["S", 0.2826, 0.8472, 0.1142], ["W", 0.7831, 0.5142, 0.0516], ["S", 0.4491, 0.1818, 0.9882], ["S", 0.4475, 0.1775, 0.1141], ["W", 0.9491, 0.8473, 0.0512], ["S", 0.6147, 0.5148, 0.9901], ["S", 0.6161, 0.5129, 0.115], ["W", 0.9498, 0.3477, 0.0512], ["S", 0.6159, 0.0144, 0.9874], ["S", 0.6155, 0.0144, 0.1142], ["O", 0.6013, 0.5875, 0.3375], ["O", 0.5893, 0.0554, 0.7735], ["O", 0.908, 0.4264, 0.7494], ["Al", 0.4277, 0.589, 0.6232], ["O", 0.4778, 0.029, 0.6771], ["Al", 0.0005, 0.0888, 0.7777], ["O", 0.1654, 0.1239, 0.8017], ["O", 0.688, 0.3758, 0.4068], ["O", 0.0432, 0.4502, 0.3698], ["Al", 0.6066, 0.4376, 0.7382], ["O", 0.4293, 0.6958, 0.2847], ["O", 0.6533, 0.8216, 0.7859], ["O", 0.288, 0.4527, 0.3514], ["O", 0.6108, 0.3205, 0.6882], ["O", 0.5327, 0.698, 0.5147], ["O", 0.4346, 0.409, 0.7509], ["Dy", 0.8707, 0.9536, 0.3518], ["O", 0.6008, 0.2725, 0.2204], ["Dy", 0.2131, 0.1435, 0.5519], ["Dy", 0.383, 0.9601, 0.5156], ["Al", 0.7649, 0.3295, 0.2621], ["Dy", 0.8559, 0.0374, 0.4855], ["Al", 0.7162, 0.1311, 0.5852], ["O", 0.9693, 0.8153, 0.3362], ["Dy", 0.101, 0.3035, 0.4042], ["O", 0.0312, 0.1571, 0.7127], ["O", 0.3296, 0.1952, 0.6402], ["Dy", 0.1869, 0.6392, 0.6077], ["O", 0.241, 0.7575, 0.3494], ["Dy", 0.0645, 0.8695, 0.4243], ["Dy", 0.8671, 0.4786, 0.5352], ["Dy", 0.7191, 0.6728, 0.4896], ["O", 0.5609, 0.5461, 0.6268], ["O", 0.0731, 0.8762, 0.7128], ["O", 0.5879, 0.3001, 0.7846], ["Al", 0.4859, 0.1322, 0.2685], ["O", 0.0751, 0.1726, 0.4864], ["O", 0.2743, 0.8158, 0.4499], ["Dy", 0.5867, 0.9157, 0.7014], ["O", 0.9339, 0.6466, 0.4335], ["O", 0.9485, 0.3806, 0.4822], ["Dy", 0.6928, 0.0149, 0.8396], ["O", 0.5087, 0.5243, 0.4428], ["O", 0.4784, 0.8318, 0.8632], ["Al", 0.5943, 0.8298, 0.563], ["O", 0.3952, 0.7649, 0.7534], ["O", 0.0892, 0.6581, 0.5325], ["O", 0.1263, 0.2418, 0.6099], ["O", 0.853, 0.8642, 0.4356], ["Dy", 0.5044, 0.3054, 0.462], ["O", 0.1098, 0.668, 0.2482], ["Al", 0.7776, 0.7944, 0.7525], ["O", 0.7691, 0.8662, 0.5627], ["Al", 0.2517, 0.6101, 0.7286], ["O", 0.6333, 0.6343, 0.2259], ["O", 0.5258, 0.946, 0.3645], ["O", 0.0464, 0.936, 0.604], ["Dy", 0.1988, 0.5669, 0.3075], ["Al", 0.2705, 0.1504, 0.3463], ["O", 0.9641, 0.5392, 0.8717], ["O", 0.1331, 0.8107, 0.812], ["O", 0.2297, 0.4799, 0.4657], ["O", 0.6857, 0.8779, 0.2962], ["O", 0.4898, 0.0858, 0.4399], ["O", 0.8406, 0.4973, 0.2844], ["O", 0.3908, 0.2926, 0.3838], ["Al", 0.6223, 0.261, 0.8513], ["O", 0.2444, 0.8616, 0.5905], ["Dy", 0.9764, 0.655, 0.7373], ["Dy", 0.364, 0.9165, 0.8177], ["O", 0.3807, 0.4524, 0.8661], ["O", 0.3026, 0.5299, 0.677], ["Al", 0.5871, 0.6881, 0.2842], ["O", 0.8899, 0.292, 0.2359], ["Dy", 0.8374, 0.3593, 0.666], ["Al", 0.5216, 0.1516, 0.7317], ["Dy", 0.5355, 0.3356, 0.597], ["Dy", 0.2573, 0.9762, 0.6629], ["O", 0.4308, 0.9537, 0.2614], ["Dy", 0.4442, 0.6523, 0.8179], ["Dy", 0.1072, 0.5903, 0.4415], ["O", 0.8845, 0.6997, 0.5485], ["O", 0.9343, 0.9058, 0.7871], ["Dy", 0.7976, 0.7132, 0.6272], ["Dy", 0.7998, 0.5666, 0.3571], ["O", 0.9975, 0.4364, 0.6023], ["Al", 0.1289, 0.9506, 0.7775], ["O", 0.4246, 0.1638, 0.538], ["Dy", 0.2445, 0.3021, 0.6872], ["O", 0.8716, 0.5765, 0.6564], ["Dy", 0.0887, 0.3516, 0.5405], ["O", 0.6441, 0.1992, 0.3072], ["O", 0.4487, 0.1212, 0.8622], ["O", 0.326, 0.1264, 0.2819], ["O", 0.3051, 0.5458, 0.5696], ["Dy", 0.6855, 0.1789, 0.3915], ["Al", 0.4463, 0.475, 0.3758], ["O", 0.7631, 0.2386, 0.8631], ["O", 0.2022, 0.5101, 0.7882], ["Al", 0.072, 0.8161, 0.5552], ["Dy", 0.3796, 0.2699, 0.823], ["Dy", 0.1783, 0.8645, 0.2929], ["Dy", 0.9285, 0.055, 0.6327], ["O", 0.8523, 0.1159, 0.4037], ["O", 0.7766, 0.8585, 0.6868], ["O", 0.6341, 0.4183, 0.8749], ["O", 0.0971, 0.1198, 0.3558], ["O", 0.365, 0.3617, 0.5268], ["O", 0.1535, 0.9463, 0.5042], ["O", 0.2599, 0.9939, 0.3733], ["Dy", 0.9781, 0.3706, 0.8175], ["Al", 0.3892, 0.5231, 0.4996], ["O", 0.8746, 0.1533, 0.5594], ["Al", 0.3688, 0.9192, 0.3947], ["O", 0.1543, 0.668, 0.6935], ["O", 0.7538, 0.1076, 0.6534], ["O", 0.5921, 0.9851, 0.5461], ["O", 0.3345, 0.0608, 0.7559], ["O", 0.5046, 0.7747, 0.6254], ["O", 0.7094, 0.2859, 0.5867], ["O", 0.9142, 0.1487, 0.8162], ["O", 0.6571, 0.4596, 0.5214], ["Al", 0.516, 0.8791, 0.2997], ["O", 0.7418, 0.6169, 0.7471], ["H", 0.5818, 0.3452, 0.209], ["H", 0.6892, 0.7057, 0.2001], ["H", 0.0069, 0.6055, 0.2512], ["H", 0.866, 0.1999, 0.2237], ["H", 0.0138, 0.6416, 0.87], ["H", 0.3642, 0.4485, 0.9044], ["H", 0.6144, 0.438, 0.9103], ["H", 0.8717, 0.5023, 0.8883]]}, "definitions": "The barrier for holes is the channel's valence edge less the insulator's, and that for electrons is the insulator's conduction edge less the channel's. By our own rule, the glass's valence edge passes over one filled level for every 20 anions, which in oxides usually puts it 0.2 to 0.7 eV under the highest, and with nitrogen can put it further. Its conduction edge passes over up to as many empty levels that are spread over fewer than ten atoms.", "run_times": ["r²SCAN and HSE06 on the channel in our DFT code, 2 runs (3 to 12 atoms): 22 to 28 s each on 16 vCPUs (AMD EPYC, Intel Xeon).", "melt, quench and vibrations of the glass with PET-MAD, 6 runs (105 atoms): 849 to 992 s each on 4 vCPUs (Intel Xeon).", "r²SCAN relaxation of the glass in our DFT code, 6 runs (105 atoms): 105 to 225 s each on 16 vCPUs (AMD EPYC).", "levels of the glass in our DFT code, once with HSE06 and twice with dielectric-dependent PBE0, 6 runs (105 atoms): 198 to 584 s each on 16 vCPUs (AMD EPYC, Intel Xeon).", "melt and quench of the film with PET-MAD, 16 runs (132 atoms): 910 to 2,129 s each on 4 vCPUs (AMD EPYC, Intel Xeon).", "relaxation of the sheet on the film with PET-MAD and D3, 16 runs (168 atoms): 279 to 630 s each on 4 vCPUs (AMD EPYC, Intel Xeon).", "r²SCAN+rVV10 relaxation of the stack in our DFT code, 16 runs (168 atoms): 64 to 217 s each on 16 vCPUs (AMD EPYC, Intel Xeon)."]}